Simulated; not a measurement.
{"what": "Modifying a surface, as before an etch: OH replaced by Br, on hydroxylated bixbyite In₂O₃(111), with 3.4 bridging OH per nm²", "coverage": "6 exchanges in the cell, which is 3.4 per nm², or 6 for each (1×1) cell of the unreconstructed face", "series": "The coverage changes, through 1, 2, 4 and 6 in the cell.", "method": "Plane-wave PAW DFT in our DFT code, with a smooth cutoff centred on 570 eV, a Γ-centred 2×2 mesh, a dipole correction, and Gaussian smearing of 0.02 eV, extrapolated to zero. Slabs and gases were relaxed in r²SCAN+rVV10. RPBE, rev-vdW-DF2 and HSE06 are single points on the r²SCAN+rVV10 structures and lattice, and of those only rev-vdW-DF2 has dispersion. The cell keeps the untreated lattice, so a modified layer can be strained. Energies have no zero-point, thermal or spin–orbit terms, and none is a barrier. Each slab's energy had a search for lower electronic states, spin-polarised ones included (a lighter one in HSE06). Each gas is the lowest of a few shapes, in each functional's own lowest spin, which needn't be the measured ground state.", "starting_surface": "In₄₈H₁₂O₇₈, over 177.7 Å². The slab was cut from the bulk crystal, with 3 trilayers, of which the lowest is held. Water was split on it, at places that were sought with the learned potential PET-MAD and ranked in r²SCAN+rVV10. Its back has the same ending, which is held too.", "search": "Basin hopping with short anneals, on the learned potentials PET-MAD-XS and PET-MAD-S (1.6), which have no spin, tried 8,608 structures, with the added atoms on the surface, in its bonds and beneath it. The lowest structures from other starting surfaces and with other added elements were also tried here, first on a learned potential. The surface's own atoms could move, but none was added or lost beyond the exchange, which fixes only the net composition. A structure didn't count if a molecule had come off (but for a hydride that hydrogen bonds hold), if two like added atoms had bonded, if one lay among the held atoms, or if it stood over 6 Å above the starting top. DFT calculated 16 of them and relaxed 13, with PET-MAD-S choosing the optimiser's steps. The lowest in this cell needn't be the real surface's form, nor one that it can reach.", "known_errors": "This surface's values haven't been checked against measurements. On elemental metals, r²SCAN+rVV10 overbound 14 measured adatoms by a mean 12% of their bonds (0.41 eV), and RPBE erred by 5%. Against nine measured enthalpies of reactions among main-group gases, the bare electronic energies were off by a mean 2% (0.16 eV) in r²SCAN+rVV10, 8% in RPBE, 5% in rev-vdW-DF2 and 2% in HSE06. Against four of tungsten's fluorides, which also lack spin–orbit coupling, r²SCAN+rVV10 overbound by a mean 7% (0.9 eV). Removal energies haven't been checked against measurements, and aren't etch rates. They can jump by several eV between coverages, with how well the hole heals. Of about 1,600 whose remaining atoms another calculation also reached, a fifth were over 10% lower with the rest in its lowest known form. RPBE's removal energies can be far below the others'. In one test each on Si, TiN and HfO₂, relaxing the slabs in RPBE at its own volume raised them by 1, 5 and 19% (up to 0.65 eV), which closed under a fifth of that difference. A second search, twice as hard and from another seed, ended over 0.05 eV a cell above or below the first in 3 of 78 plain overlayers, and in 33 of 76 rebuilt layers. Those 33 differed by a median 3% of the mean reaction energy (0.04 eV), and four by over 10%. On the same structures and one k-point, VASP differed from our DFT code by a mean 0.7% in both 173 reaction energies (0.01 eV) and 100 removal energies (0.03 eV).", "lowest_structure_in_r²SCAN+rVV10": "The added atoms lie on the surface, and break none of its back bonds.", "reaction_energies_eV (negative is downhill)": [{"reaction": "OH(surface) + HBr(g) → Br(surface) + H₂O(g)", "mean_from_the_starting_surface": {"r²SCAN+rVV10": -0.87, "RPBE": -0.67, "rev-vdW-DF2": -0.79, "HSE06": -0.85}, "methods_on_its_sign": "they agree", "mean_from_4_to_6_in_the_cell": {"r²SCAN+rVV10": -0.4, "RPBE": -0.25, "rev-vdW-DF2": -0.38, "HSE06": -0.41}}, {"reaction": "OH(surface) + 1/2 Br₂(g) → Br(surface) + 1/2 O₂(g) + 1/2 H₂(g)", "mean_from_the_starting_surface": {"r²SCAN+rVV10": 1.1, "RPBE": 1.22, "rev-vdW-DF2": 1.19, "HSE06": 1.22}, "methods_on_its_sign": "they agree"}], "taking_off_an_atom": {"about": "The energy to take one atom of the surface into the gas, alone or with ligands from within 5 Å. PET-MAD-S ranked up to 12 unlike atoms that have enough within that reach, mostly with only their own and the nearest others, and DFT relaxed what the easiest of those left behind. That had no further search, so each value is an upper bound on its reaction's energy in this cell. A lone atom was taken from a modified site. Bonds and moves are net changes, since a like atom can drop into the hole. Only these products were tried.", "from_this_surface": [{"leaves_as": "InBr₃(g)", "its_unpaired_electrons_in_r²SCAN+rVV10": 0, "energy_eV": {"r²SCAN+rVV10": 5.94, "RPBE": 2.52, "rev-vdW-DF2": 4.84, "HSE06": 4.3}, "methods_on_the_sign": "they agree", "bonds_cut": {"In–O": 3, "In–Br": 6}, "its_ligands": "It had 3 of its 3 ligands already.", "atoms_tried": 4, "largest_move_of_the_rest_Å": 0.48}]}, "the_modified_layer": {"about": "All in r²SCAN+rVV10, as means over each group. For the surface's own atoms, two numbers are the values before and after the modification. Bonds are judged by distance. A back bond joins two of the starting surface's atoms, other than H and terminal groups, and counts as broken once it's 25% longer or another atom has gone into it. ICOHP (more negative for a stronger covalent bond, and not a bond energy) and the bond order ICOBI come from our DFT code's own, still provisional projection, and compare only between bonds of the same elements. Bader's charges are left out where their basins are in doubt. Löwdin's depend on the projection, and show only trends.", "added_atoms": [{"atoms": "3 Br, bonded to 2 In", "height_over_those_Å": 1.94, "Bader_charge_e": -0.6, "Löwdin_charge_e": -0.22, "Br–In": {"length_Å": 2.79, "range_Å": [2.75, 2.83], "ICOHP_eV": -2.87, "ICOBI": 0.43}}, {"atoms": "3 Br, bonded to 3 In", "height_over_those_Å": 1.88, "Bader_charge_e": -0.54, "Löwdin_charge_e": -0.1, "Br–In": {"length_Å": 2.794, "range_Å": [2.75, 2.82], "ICOHP_eV": -2.59, "ICOBI": 0.38}}], "lowest_and_highest_added_atom_over_the_starting_top_Å": [-0.51, -0.33], "mean_distance_to_the_nearest_like_added_atom_Å": {"Br": 3.64}, "the_surface's_atoms": [{"atoms": "6 In, bonded to 1 Br of the added atoms", "rise_Å": -0.03, "Bader_charge_e": [1.95, 1.9], "change_of_Löwdin_charge_e": -0.08, "back_bonds_an_atom": {"before": 6.0, "kept": 5.0, "lost_in_the_exchange": 1.0}, "kept_back_bonds": {"to": "O", "length_Å": [2.2, 2.187], "ICOHP_eV": [-3.45, -3.5], "ICOBI": [0.426, 0.424]}}, {"atoms": "3 In, bonded to 2 Br of the added atoms", "rise_Å": -0.01, "Bader_charge_e": [1.97, 1.85], "change_of_Löwdin_charge_e": -0.17, "back_bonds_an_atom": {"before": 6.0, "kept": 4.0, "lost_in_the_exchange": 2.0}, "kept_back_bonds": {"to": "O", "length_Å": [2.171, 2.155], "ICOHP_eV": [-3.66, -3.74], "ICOBI": [0.437, 0.453]}}, {"atoms": "1 In, bonded to 3 Br of the added atoms", "rise_Å": 0.03, "Bader_charge_e": [1.97, 1.79], "change_of_Löwdin_charge_e": -0.25, "back_bonds_an_atom": {"before": 6.0, "kept": 3.0, "lost_in_the_exchange": 3.0}, "kept_back_bonds": {"to": "O", "length_Å": [2.12, 2.098], "ICOHP_eV": [-4.17, -4.28], "ICOBI": [0.493, 0.526]}}], "broken_back_bonds_in_the_cell": 0}, "levels_eV": {"about": "The edges are the highest filled and lowest empty levels on the mesh, from the vacuum over the top face. The whole slab's are often states of its untreated back, so the upper half's take only levels with a third or more of their weight above about the starting slab's middle, and can jump by 1 eV or more as a level crosses that share. They are a thin slab's, which may be surface states, and aren't the bulk's ionisation energy or electron affinity.", "edges": {"r²SCAN+rVV10": {"before": {"whole_slab": [-5.77, -4.0], "upper_half": [-5.77, -4.0]}, "after": {"whole_slab": [-7.37, -5.46], "upper_half": [-7.37, -5.46]}}, "HSE06": {"before": {"whole_slab": [-6.43, -3.7], "upper_half": [-6.43, -3.7]}, "after": {"whole_slab": [-8.05, -5.21], "upper_half": [-8.05, -5.21]}}}, "rise_of_the_vacuum_level_over_the_held_atoms'_potential": {"r²SCAN+rVV10": 1.6, "RPBE": 1.53, "rev-vdW-DF2": 1.49, "HSE06": 1.65}}, "other_structures": {"others_that_r²SCAN+rVV10_relaxed_to_within_0.01_to_0.2_eV_a_cell": 6, "some_with_other_sites_or_bonds (which needn't be the next lowest)": [{"r²SCAN+rVV10_energy_above_this_one_eV_a_cell": 0.02, "added_atoms": "5 Br bonded to 3 In; 1 Br bonded to 2 In. Broken bonds of the surface's own: 0."}, {"r²SCAN+rVV10_energy_above_this_one_eV_a_cell": 1.65, "added_atoms": "4 Br bonded to 3 In; 2 Br bonded to 2 In. Broken bonds of the surface's own: 3. New ones: 3."}]}, "structure": {"about": "Relaxed in r²SCAN+rVV10, in Cartesian Å, and without its 89 deepest atoms.", "cell": [[14.324, 0.0, 0.0], [-7.162, 12.405, 0.0], [0.0, 0.0, 30.0]], "added": ["Br 1.75 11.68 12.32", "Br -3.83 8.08 12.32", "Br 2.07 5.05 12.31", "Br 5.40 11.30 12.14", "Br -5.33 11.43 12.14", "Br -0.08 2.08 12.14"], "others": ["O 10.84 2.29 10.94", "O 6.92 8.25 10.94", "O 3.72 1.87 10.94", "O 5.50 5.27 10.85", "O 8.98 5.00 10.85", "O 7.00 2.13 10.85", "O -1.82 11.56 10.75", "O -1.95 5.05 10.75", "O 3.76 8.19 10.75", "In 7.33 6.25 10.46", "In 8.91 2.93 10.46", "In 5.24 3.22 10.46", "In 10.83 0.21 10.45", "In 8.73 9.27 10.45", "In 1.93 2.92 10.45", "In 7.20 0.02 10.30", "In 10.70 6.23 10.30", "In 3.57 6.15 10.30", "In 7.16 12.40 10.24", "In -3.63 12.36 10.09", "In 5.35 9.37 10.09", "In -1.73 3.08 10.09", "In -0.29 6.03 9.97", "In -1.80 9.64 9.97", "In 2.08 9.14 9.97", "O 0.32 10.20 9.74", "O -1.84 7.58 9.74", "O 1.51 7.02 9.74", "O 9.12 7.46 9.52", "O 9.06 0.77 9.52", "O 3.30 4.17 9.52", "O 3.64 10.70 9.48", "O -3.93 10.20 9.48", "O 0.29 3.90 9.48", "O 7.18 10.50 9.35", "O 12.67 0.93 9.35", "O 1.63 0.96 9.35"]}, "run_times": ["r²SCAN+rVV10 relaxation of the starting surface in our DFT code, with other functionals' single points (138 atoms): 1,488 s on 16 vCPUs (Intel Xeon).", "r²SCAN+rVV10 relaxations of a gas in our DFT code, with other functionals' single points, 6 runs (2 to 4 atoms): 29 to 800 s each on 8 vCPUs (AMD EPYC).", "relaxations with the treatment undone, on the learned potential PET-MAD-S (1.6): 290 s on 16 vCPUs (Intel Xeon).", "HSE06 single points in our DFT code, from r²SCAN+rVV10's states (138 atoms): 56 s on one H200.", "basin hopping on the learned potentials PET-MAD-XS and PET-MAD-S (1.6), 2 runs (132 atoms): 1,311 to 2,046 s each on 16 vCPUs (AMD EPYC).", "r²SCAN+rVV10 relaxations of a coverage's candidates in our DFT code, with other functionals' single points (132 atoms): 6,757 s on 16 vCPUs (AMD EPYC 9755).", "relaxations with a learned potential, and not DFT (132 atoms): 1 s on one shared H100.", "r²SCAN+rVV10 relaxations of the surfaces that products leave behind, in our DFT code, with other functionals' single points (128 atoms): 1,353 s on 16 vCPUs (Intel Xeon).", "HSE06 single points in our DFT code, from r²SCAN+rVV10's states (132 atoms): 3,884 s on 32 vCPUs (Intel Xeon)."]}